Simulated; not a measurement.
{"formula": "C10H14B2Cl4MnN2O4", "space_group": "P-1", "property": "phonon spectrum", "method": {"name": "harmonic phonons by finite displacements in r²SCAN+rVV10", "program": "The DFT code for the forces and phonopy 4.13 for the interpolation, with our own scripts for the force constants and sums", "known_error": "In our tests of r²SCAN on magnetic insulators, mostly with a U, the highest optical frequency at Γ, without any longitudinal shift, was typically 1% from the measured one and at worst 35% (17 crystals), and the entropy, which lacks the spins' part, up to 22% too low (4)."}, "notes": ["The force constants are from frozen waves at 8 distinct wavevectors, on a superlattice that is at least 14 Å across.", "In its magnetic state the force constants repeat in a cell 2 times the primitive one, in which modes are counted.", "The LO–TO splitting is from Born charges and ε∞ found by perturbation theory with PBEsol+U, on the crystal as relaxed in PBEsol+U, with a U of 3.9 eV on Mn, so the longitudinal modes and the highest frequency are less sure than the rest.", "The modes are counted in a larger cell than the crystal's primitive one, and each wave holds several of the crystal's own. So Γ, the zone's boundary and a wave that doubles the cell are here the larger cell's, and no frequency counts as the crystal's value at one of those.", "The sums over the modes are given whether or not the crystal survives to each temperature, and leave out anharmonicity, thermal expansion and the spins' part.", "An instability between the calculated wavevectors could be missed, as could a weak one to a uniform strain.", "The Debye temperature is that of a Debye spectrum with the same mean frequency, and can lie far from the usual one, which rests on the sound waves.", "Wavevectors q are in the reciprocal axes of the conventional cell.", "The remaining notes are on the crystal's structure and ground state.", "Without a U, the gap in r²SCAN+rVV10 of a compound with moments on an open d shell can be several times too narrow.", "r²SCAN+rVV10 can choose the wrong magnetic order, or give one to a crystal that really has none."], "caution": "Some of these results are doubtful; see the notes after them.", "values": {"has_imaginary_modes": null, "highest_frequency_cm-1": 3462, "dispersion_in_the_larger_cell_cm-1": {"(ζ, 0, 0)": {"ζ = 0": [0, 0, 0, 24, 33, 55, 60, 70, 76, 79, 82, 83, 88, 89, 91, 94, 97, "…", 3295, 3374, 3376, 3409, 3433], "ζ = 1/4*": [36, 41, 48, 52, 59, 63, 67, 68, 77, 81, 83, 83, 88, 91, 93, "…", 3274, 3374, 3376, 3417, 3419], "ζ = 1/2": [10, 19, 32, 43, 50, 50, 58, 64, 67, 69, 75, 75, 86, 91, 94, 95, "…", 3296, 3374, 3376, 3409, 3437]}, "(0, ζ, 0)": {"ζ = 0": [0, 0, 0, 24, 33, 53, 60, 70, 76, 79, 82, 83, 88, 89, 91, 94, 97, "…", 3295, 3374, 3376, 3409, 3448], "ζ = 1/4*": [18, 32, 33, 43, 52, 58, 61, 65, 66, 74, 76, 79, 80, 85, 89, "…", 3291, 3374, 3376, 3409, 3444], "ζ = 1/2": [26, 31, 48, 49, 56, 60, 65, 65, 68, 73, 77, 78, 81, 82, 89, "…", 3289, 3374, 3376, 3409, 3440]}, "(0, 0, ζ)": {"ζ = 0": [0, 0, 0, 24, 33, 53, 60, 70, 76, 79, 82, 83, 89, 89, 91, 94, 97, "…", 3306, 3374, 3376, 3409, 3442], "ζ = 1/4*": [6, 22, 23, 29, 37, 52, 59, 69, 70, 71, 77, 83, 89, 91, 94, "…", 3302, 3374, 3376, 3409, 3439], "ζ = 1/2": [10, 19, 32, 43, 50, 50, 58, 64, 67, 69, 75, 75, 86, 91, 94, 95, "…", 3296, 3374, 3376, 3409, 3437]}}, "density_of_states": {"bin_width_cm-1": 200, "percent_of_modes": [25, 7, 6, 10, 7, 14, 10, 5, 4, 0, 0, 0, 0, 0, 0, 2, 10, 1]}, "mean_frequency_cm-1": 1031, "mean_frequency_by_element_cm-1": {"N": 798, "H": 1683, "Mn": 143, "B": 885, "C": 856, "O": 477, "Cl": 152}, "debye_temperature_of_the_mean_frequency_K": 1978, "widest_gap_cm-1": 1514, "branch_groups": [{"branches": 66, "range_cm-1": [0, 269], "kinetic_energy_percent": {"Cl": 36, "C": 23, "O": 19}}, {"branches": 2, "range_cm-1": [348, 352], "kinetic_energy_percent": {"O": 50, "C": 25, "N": 13}}, {"branches": 2, "range_cm-1": [381, 384], "kinetic_energy_percent": {"O": 59, "C": 17}}, {"branches": 8, "range_cm-1": [394, 425], "kinetic_energy_percent": {"C": 53, "H": 22, "O": 11}}, {"branches": 2, "range_cm-1": [455, 460], "kinetic_energy_percent": {"C": 39, "O": 27, "B": 13, "H": 13}}, {"branches": 2, "range_cm-1": [468, 474], "kinetic_energy_percent": {"O": 42, "C": 29, "H": 12, "B": 12}}, {"branches": 2, "range_cm-1": [570, 574], "kinetic_energy_percent": {"O": 43, "C": 18, "B": 17, "H": 14}}, {"branches": 2, "range_cm-1": [601, 605], "kinetic_energy_percent": {"O": 42, "C": 24, "B": 15}}, {"branches": 4, "range_cm-1": [625, 645], "kinetic_energy_percent": {"B": 48, "C": 20, "H": 17}}, {"branches": 4, "range_cm-1": [659, 664], "kinetic_energy_percent": {"C": 86}}, {"branches": 12, "range_cm-1": [740, 782], "kinetic_energy_percent": {"H": 42, "C": 36}}, {"branches": 12, "range_cm-1": [802, 911], "kinetic_energy_percent": {"H": 82, "C": 13}}, {"branches": 4, "range_cm-1": [941, 965], "kinetic_energy_percent": {"H": 75, "C": 17}}, {"branches": 4, "range_cm-1": [1004, 1017], "kinetic_energy_percent": {"H": 68, "C": 30}}, {"branches": 8, "range_cm-1": [1024, 1038], "kinetic_energy_percent": {"H": 46, "C": 35, "N": 18}}, {"branches": 2, "range_cm-1": [1046, 1049], "kinetic_energy_percent": {"H": 55, "O": 23, "C": 13}}, {"branches": 2, "range_cm-1": [1064, 1070], "kinetic_energy_percent": {"H": 47, "C": 25, "O": 16, "B": 11}}, {"branches": 4, "range_cm-1": [1078, 1084], "kinetic_energy_percent": {"C": 54, "H": 42}}, {"branches": 4, "range_cm-1": [1092, 1104], "kinetic_energy_percent": {"H": 57, "C": 32}}, {"branches": 2, "range_cm-1": [1111, 1121], "kinetic_energy_percent": {"H": 66, "C": 19, "O": 11}}, {"branches": 2, "range_cm-1": [1134, 1142], "kinetic_energy_percent": {"H": 47, "C": 39, "O": 10}}, {"branches": 6, "range_cm-1": [1187, 1218], "kinetic_energy_percent": {"H": 75, "C": 21}}, {"branches": 6, "range_cm-1": [1234, 1258], "kinetic_energy_percent": {"H": 78}}, {"branches": 4, "range_cm-1": [1320, 1322], "kinetic_energy_percent": {"H": 51, "C": 45}}, {"branches": 8, "range_cm-1": [1364, 1388], "kinetic_energy_percent": {"C": 34, "H": 30, "B": 23}}, {"branches": 4, "range_cm-1": [1400, 1460], "kinetic_energy_percent": {"B": 61, "O": 20, "H": 11}}, {"branches": 8, "range_cm-1": [1497, 1524], "kinetic_energy_percent": {"C": 56, "H": 36}}, {"branches": 4, "range_cm-1": [1612, 1622], "kinetic_energy_percent": {"C": 46, "N": 33, "H": 21}}, {"branches": 4, "range_cm-1": [1663, 1667], "kinetic_energy_percent": {"C": 84, "H": 11}}, {"branches": 4, "range_cm-1": [3181, 3182], "kinetic_energy_percent": {"H": 92}}, {"branches": 20, "range_cm-1": [3215, 3306], "kinetic_energy_percent": {"H": 92}}, {"branches": 2, "range_cm-1": [3373, 3377], "kinetic_energy_percent": {"H": 94}}, {"branches": 2, "range_cm-1": [3409, 3462], "kinetic_energy_percent": {"H": 94}}], "zero_point_energy_meV_per_atom": 191.8, "vibrational_free_energy_meV_per_atom": {"50 K": 192, "100 K": 190, "200 K": 183, "298 K": 172, "600 K": 115, "1000 K": 2}, "vibrational_entropy_J_per_K_mol_atoms": {"50 K": 1.5, "100 K": 4.4, "200 K": 9.2, "298 K": 13.0, "600 K": 22.5, "1000 K": 31.9}, "isochoric_heat_capacity_J_per_K_mol_atoms": {"50 K": 2.8, "100 K": 5.5, "200 K": 8.4, "298 K": 10.8, "600 K": 16.5, "1000 K": 20.0}, "isochoric_specific_heat_at_298_K_J_per_g_K": 0.902, "mean_on_site_force_constant_N_per_m": {"N": 889, "H": 238, "Mn": 81, "B": 653, "C": 803, "O": 516, "Cl": 55}, "rms_displacement_along_one_axis_at_298_K_Å": null, "rms_displacement_along_one_axis_at_0_K_Å": null, "rms_displacement_by_axis_at_298_K_Å": null}, "structure": {"cell": {"a": 3.678, "b": 7.844, "c": 13.992, "alpha": 84.79, "beta": 81.95, "gamma": 79.9}, "sites": [["N", "2i", 0.4796, 0.3816, 0.7826], ["H", "2i", 0.0509, 0.0438, 0.309], ["H", "2i", 0.1118, 0.1102, 0.5451], ["H", "2i", 0.3057, 0.5137, 0.4508], ["H", "2i", 0.325, 0.2258, 0.2009], ["H", "2i", 0.4069, 0.2774, 0.827], ["H", "2i", 0.5075, 0.7559, 0.3369], ["H", "2i", 0.4759, 0.5213, 0.9006], ["Mn", "1a", 0, 0, 0], ["B", "2i", 0.1855, 0.1925, 0.4078], ["C", "2i", 0.303, 0.3469, 0.3361], ["C", "2i", 0.356, 0.499, 0.3738], ["C", "2i", 0.3605, 0.3386, 0.2357], ["C", "2i", 0.4639, 0.6345, 0.3131], ["C", "2i", 0.4725, 0.4767, 0.1774], ["O", "2i", 0.0682, 0.0524, 0.3782], ["O", "2i", 0.2005, 0.2055, 0.5029], ["Cl", "2i", 0.0913, 0.0398, 0.8148], ["Cl", "2i", 0.397, 0.2248, 0.0029]], "relaxed_in": "r²SCAN+rVV10", "starting_structure": "a measured one from the Crystallography Open Database"}, "ground_state": {"method": "r²SCAN+rVV10", "program": "dft", "energy_above_hull_meV_per_atom": 183, "magnetic_order": "antiferromagnetic"}, "notes_on_the_results": {"notes": ["The mode of 10 cm⁻¹ at q = (0, 0, 1/2) is within the calculation's noise of zero, and so might be imaginary.", "At Γ the optical modes are at 24, 33, 53, 60, 70, 76, 79, 82, 83, 88, 89, 91, 94, 97, 98, 99, 102, 103, 105, 106, 108, 116, 116, 117, 119, 120, 122, 122, 124, 126, 126, 130, 132, 133, 138, 141, 143, 148, 150, 157, 160, 166, 167, 171, 172, 176, 178, 182, 183, 184, 191, 193, 195, 199, 201, 225, 228, 232, 244, 248, 255, 262, 263, 348, 350, 382, 382, 397, 405, 408, 409, 412, 414, 415, 424, 455, 460, 470, 472, 570, 573, 602, 604, 625, 626, 642, 644, 659, 660, 661, 663, 740, 744, 745, 750, 753, 754, 756, 758, 761, 761, 767, 782, 803, 807, 812, 821, 829, 839, 843, 886, 890, 904, 904, 911, 943, 948, 953, 957, 1006, 1010, 1015, 1016, 1025, 1026, 1028, 1029, 1031, 1033, 1035, 1038, 1046, 1047, 1064, 1067, 1080, 1081, 1082, 1084, 1092, 1098, 1104, 1104, 1111, 1116, 1135, 1142, 1188, 1191, 1202, 1207, 1207, 1216, 1234, 1235, 1241, 1246, 1247, 1257, 1320, 1321, 1321, 1322, 1365, 1366, 1367, 1368, 1369, 1371, 1372, 1373, 1402, 1414, 1424, 1452, 1498, 1499, 1501, 1502, 1521, 1522, 1523, 1523, 1612, 1615, 1619, 1621, 1663, 1663, 1665, 1666, 3181, 3181, 3181, 3181, 3215, 3216, 3216, 3217, 3219, 3220, 3222, 3223, 3225, 3226, 3226, 3226, 3232, 3236, 3241, 3242, 3260, 3261, 3266, 3295, 3374, 3376, 3409 and 3429 cm⁻¹. That is without the field of a longitudinal wave, with which the highest is 3462 cm⁻¹.", "On the zone's boundary, where a wave doubles the cell, the lowest mode at each point is 10 cm⁻¹ at q = (0, 0, 1/2), 26 cm⁻¹ at q = (0, 1/2, 0), 28 cm⁻¹ at q = (0, 1/2, 1/2), 40 cm⁻¹ at q = (1/4, 0, 1/4), 40 cm⁻¹ at q = (1/4, 0, −1/4), 46 cm⁻¹ at q = (1/4, 1/2, 1/4) and 53 cm⁻¹ at q = (1/4, 1/2, −1/4). The softest has 45% of its kinetic energy on Cl, 23% on C and 18% on Mn. H moves furthest.", "A mode at Γ or on the zone's boundary is too soft, beside the calculation's noise, to be sure of its frequency or that it's real, so the displacements are unsettled and may be far off, and the sums at 50 to 200 K are less sure than the rest.", "The forces are those of its calculated antiferromagnetic order at 0 K.", "The dispersion's lines are in the reciprocal axes of the conventional cell, and run from Γ up to the wave that doubles the cell in which modes are counted, so each point also has the modes that are folded onto it. A point with * is interpolated, which is least sure for the lowest branches, and can make a real mode imaginary. At ζ = 0 the longitudinal modes have their shift for that direction. Only the lowest and the highest modes are listed, and … stands for the rest."]}, "run_times": {"this_property": ["r²SCAN+rVV10 single point, 1005 runs (spin-polarised): from 41 s (148 atoms, 16 k-points) to 16 min (296 atoms, 8 k-points) on 16 vCPUs, summing to 52 h.", "PBEsol+U single point (148 atoms, 8 k-points, spin-polarised): 30 s on 16 vCPUs (AMD EPYC).", "PBEsol+U relaxation, 3 runs (148 atoms, spin-polarised): from 49 s (8 k-points, 2 steps) to 4.1 min (8 k-points, 17 steps) on 16 vCPUs (Intel Xeon), summing to 7.5 min.", "PBEsol+U single point with band energies, 2 runs (148 atoms, 32 k-points, spin-polarised): 4.3 min (bands at 60 k-points) and 5.9 min (bands at 45 k-points) on 16 vCPUs (Intel Xeon).", "PBEsol+U DFPT permittivity and Born charges with their ground state (148 atoms, 12 k-points, further k-points of its own for the field's response, spin-polarised): 5.1 min on 16 vCPUs (Intel Xeon).", "phonopy, phonon spectrum and thermal properties from given force constants (74 atoms): 1.9 min on 4 vCPUs (Intel Xeon).", "phonopy, phonon density of states from given force constants (74 atoms): 7 s on 4 vCPUs (Intel Xeon).", "phonopy, phonon dispersion from given force constants (74 atoms): 6 s on 4 vCPUs (Intel Xeon).", "Together these used 838 vCPU-hours."]}}